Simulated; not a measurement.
{"formula": "Sr3Al5", "space_group": "P6_3/mmc", "property": "relaxed structure and formation energy", "method": {"name": "r²SCAN", "program": "dft", "known_error": "On alloys and other crystals with few anions or none in our tests, it missed measured formation enthalpies by 0.05 eV per atom and volumes by 1.5% on average. Its competing phases and elements may have used any of our builds. Put on one zero, their energies agreed within 0.13 meV per atom in nine of ten, but about one magnetic run in fifty ended in another state."}, "notes": ["A learned potential took the relaxation's first steps, and DFT finished it. No distortion of lower symmetry was looked for, except any that an order of spins or orbitals brings, so the crystal may be unstable against one.", "The hull is built from a list of measured and predicted phases of these elements, in the same method. Most of those were relaxed by a learned potential and then loosely by DFT, which in a few left the potential's cell as it was.", "The states at the Fermi level are averaged over about 0.1 eV.", "A label such as Sr1 counts that element's sites, in the structure's order.", "The formation energy is relative to fcc Sr (ferromagnetic in r²SCAN, unlike the real metal; the moments lower that metal by about 8 meV per Sr atom) and fcc Al."], "values": {"formation_energy_eV_per_atom": -0.294, "energy_above_hull_meV_per_atom": 1, "cohesive_energy_eV_per_atom": 3.21, "band_gap_eV": 0.0, "states_at_fermi_level_per_eV_per_atom": 0.35, "unenhanced_sommerfeld_coefficient_mJ_per_K2_per_mol_of_atoms": 0.82, "density_g_per_cm3": 3.13, "volume_Å3_per_atom": 26.41, "magnetic_order": "none", "dimensions_of_bonding": 3, "is_polar": false, "nearest_neighbours_Å": {"Al–Al": 2.72, "Sr–Al": 3.34}, "neighbours": {"Sr1": "12 Al (6 at 3.68 and 6 at 3.97 Å) and 6 Sr at 3.81 Å", "Sr2": "10 Al (1 at 3.34, 3 at 3.36 and 6 at 3.42 Å) and 4 Sr (1 at 3.61 and 3 at 3.81 Å)", "Al1": "3 Al at 2.72 Å and 7 Sr (1 at 3.34, 3 at 3.36 and 3 at 3.68 Å)", "Al2": "6 Al (2 at 2.72, 2 at 2.81 and 2 at 2.99 Å) and 6 Sr (4 at 3.42 and 2 at 3.97 Å) [icosahedron]"}, "lowest_mixture_of_other_formulas": [{"formula": "Sr7Al10", "space_group": "R-3m", "share_of_atoms": 0.531, "formation_energy_eV_per_atom": -0.29, "structure_is_by_analogy": true}, {"formula": "SrAl2", "space_group": "Imma", "share_of_atoms": 0.469, "formation_energy_eV_per_atom": -0.3, "structure_is_from": "the Materials Project"}], "energy_above_that_mixture_meV_per_atom": 1}, "structure": {"cell": {"a": 5.803, "c": 14.49}, "sites": [["Sr", "2a", 0, 0, 0], ["Sr", "4f", "1/3", "2/3", 0.1255], ["Al", "4f", "1/3", "2/3", 0.605], ["Al", "6h", 0.8384, 0.6768, 0.25]], "relaxed_in": "r²SCAN", "before_relaxation": {"source": "a calculated one, made by putting other elements into a structure from the Materials Project or the Crystallography Open Database and relaxing it with the learned potential PET-OMat", "space_group": "P6_3/mmc", "cell": {"a": 5.853, "c": 14.352}, "sites": [["Sr", "2a", 0, 0, 0], ["Sr", "4f", "1/3", "2/3", 0.1265], ["Al", "4f", "1/3", "2/3", 0.605], ["Al", "6h", 0.8397, 0.6794, 0.25]]}}, "notes_on_the_results": {"notes": ["Learned potentials relaxed some other structures of this formula and put them higher, and DFT didn't calculate them. The nearest is in space group Cmcm, and is estimated to lie about 115 meV per atom higher.", "The relaxed crystal is itself among the listed phases, one built by analogy with a form of Ba₃Al₅.", "No moments survive from a start with parallel spins."]}, "run_times": {"relaxation_and_ground_state": ["The learned potential PET-MAD, first guess at the structure, which DFT may not use (16 atoms): 14 s on 4 vCPUs (AMD EPYC).", "r²SCAN single point, 4 runs (16 atoms): from 12 s (32 k-points, spin-polarised) to 25 s (324 k-points) on 4 vCPUs (Intel Xeon), summing to 64 s.", "r²SCAN relaxation (16 atoms, 147 k-points, 4 steps): 16 s on 4 vCPUs (Intel Xeon Platinum 8488C).", "r²SCAN relaxation (16 atoms, 324 k-points, 4 steps): 13 s on 16 vCPUs (AMD EPYC).", "r²SCAN single point with band energies (16 atoms, 147 k-points, bands at 71 k-points): 11 s on 16 vCPUs (AMD EPYC).", "Together these used 13 vCPU-minutes."]}}